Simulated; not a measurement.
{"formula": "AmSe2At2", "space_group": "P-1", "property": "orbital make-up of the electronic states", "method": {"name": "r²SCAN+rVV10, with Löwdin's projections of the states", "program": "our DFT code", "known_error": "In our tests on 61 crystals, our DFT code and VASP agreed within 0.05 eV on a centre and 1 point on a share nine times in ten, but another choice of orbitals often changes a share by 10 to 60% of itself, and typically moves a centre by 0.1 eV, or by 0.3 for an early metal's d and 0.7 for a metal's p."}, "notes": ["Our DFT code projects the states on free atoms' orbitals, made orthogonal by Löwdin's method, and our own script averages over energy, so counts and shares are approximate.", "A shell's centre is the mean energy of the middle 80% of its filled states, over all its element's atoms, and its marks are the means around their 10% and 90% points. Its count includes its share of the bonds, so a formally empty shell has one too.", "Energies are from the Fermi level, and states are counted down to −12 eV, or −17 for Am 6d, Se 4p and At 6p. A shell may have gaps between its marks, so its centre is a mean and needn't be a level. Weight in a distant band can pull a mark far out, and the centre too.", "In reality the 5f states of Am are much changed by spin–orbit coupling and by correlation, which are left out, so their figures are only a rough guide.", "Densities of states are of both spins, and are converged to about 5%, except beside narrow peaks and in dips. Those at the Fermi level are averaged over about 0.1 eV, so beside a steep edge they take in its tail.", "The rest of the states lies in shells that aren't named, such as most elements' outer s, or in no orbital, as between the atoms. Most metals' empty p shells aren't projected on, so their neighbours' counts and shares take in part of that weight.", "The d shell of Am is wide enough to take in part of the neighbours' states, so its weight in the filled states and at the Fermi level can be too high.", "These states are calculated without spin–orbit coupling, which would split At 6p and Se 4p.", "The remaining notes are on the crystal's structure and ground state.", "Nearly all the compounds of Am and At from which the hull is built are copies of like elements' compounds, so a missing competing phase is likelier than usual.", "Spin–orbit coupling, left out unless a result names it, is strong in At. In our r²SCAN tests it raised four astatides' formation energies by 0.2 eV per At atom, lowered KAtF₄'s by as much, and narrowed the astatides' gaps by up to 0.9 eV.", "A partly filled 5f shell has several states in r²SCAN, and a calculation can end in one that is up to 0.1 eV per atom above the lowest, with another gap and another ranking of the magnetic orders. In our tests, r²SCAN's volumes for metals with moments on americium ran from 4 to 15% too large. In our tests against measurement, r²SCAN bound trivalent americium too weakly, by about 0.8 eV for each Am atom, and tetravalent by 0.4. So it can make americium divalent where it really isn't.", "The ground state's moments on americium are the spins alone, without the orbital moments that spin–orbit coupling brings. In trivalent americium, the usual kind, the orbital moment cancels the spin, so americium may really have no moment.", "DFT can miss strong correlation in the 5f bands of americium, so the real states at the Fermi level may be quite different.", "r²SCAN+rVV10 can give a metal moments that are too large, or that the real one lacks, and can choose the wrong order."], "caution": "The crystal's structure or ground state is in some doubt; see the notes after the results.", "structure": {"cell": {"a": 7.705, "b": 7.724, "c": 8.126, "alpha": 85.82, "beta": 63.34, "gamma": 58.62}, "sites": [["Am", "2i", 0.1484, 0.1451, -0.0017], ["Se", "2i", 0.1402, 0.9712, 0.6861], ["Se", "2i", 0.2148, 0.746, 0.105], ["At", "2i", 0.3149, 0.4193, 0.7291], ["At", "2i", 0.3167, 0.2171, 0.2761]], "relaxed_in": "r²SCAN+rVV10", "starting_structure": "a guess, made by putting other elements into another crystal's structure, with its cell estimated from like compounds, by learned potentials and a fit to DFT's volumes"}, "values": {"filled_shells": {"Am 6d": {"electrons_per_atom": 2.1, "centre_eV": null, "lower_mark_eV": null, "upper_mark_eV": -0.9}, "Am 5f": {"electrons_per_atom": 6.5, "centre_eV": -0.84, "lower_mark_eV": -1.5, "upper_mark_eV": -0.4}, "Se 4p": {"electrons_per_atom": 4.1, "centre_eV": -2.76, "lower_mark_eV": -4.9, "upper_mark_eV": -0.6}, "At 6p": {"electrons_per_atom": 5.1, "centre_eV": -1.79, "lower_mark_eV": -3.2, "upper_mark_eV": -0.6}}, "states_at_the_fermi_level_per_eV_per_atom": 0.52, "mean_states_per_eV_per_atom_in_ranges_from_the_fermi_level": {"−1.5 to 0 eV": 1.64, "−0.3 to 0 eV": 0.76, "0 to 0.3 eV": 0.42, "0 to 1.5 eV": 0.27}, "shares_at_the_fermi_level_percent": {"Am 5f": 34, "At 6p": 32, "Se 4p": 28, "Am 6d": 4, "the rest": 2}, "states_at_the_fermi_level_per_eV_per_atom_of_its_element": {"Am 6d": 0.11, "Am 5f": 0.89, "Se 4p": 0.37, "At 6p": 0.42}}, "ground_state": {"method": "r²SCAN+rVV10", "program": "our DFT code", "energy_above_hull_meV_per_atom": 106, "magnetic_order": "antiferromagnetic"}, "notes_on_the_results": {"notes": ["Part of Am 6d lies far down, among the s bands, which pull its lower mark down to −14.2 eV, and can pull its centre too, which comes out at −4.15 eV, so neither is given as a value.", "Within 1.5 eV of the Fermi level the density of states, per eV and atom and averaged over about 0.1 eV, is highest (2.26) at −0.75 eV. It stays above half of that from −2.48 to −0.28 eV, which reaches beyond those 1.5 eV. Within 1.5 eV of the Fermi level it is lowest (0.000) at the upper end of that range.", "The remaining notes are on the crystal's structure and ground state.", "Spin–orbit coupling takes the ground state's density of states at the Fermi level from 0.52 to 0.69 per eV per atom. So large a change may come from a sharp peak, and is then unreliable."]}, "run_times": {"this_property": ["Our DFT code, r²SCAN+rVV10 single point with density of states (20 atoms, 108 k-points, 500-point k-mesh for the density of states, spin-polarised): 22 min on 16 vCPUs (Intel Xeon)."]}}